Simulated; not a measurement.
{"formula": "Cr3C2", "space_group": "Pnma", "property": "optical response and colour of a metal", "method": {"name": "r²SCAN", "program": "dft", "known_error": "In our tests on 21 metals, its reflectance near 633 nm missed the measured one by 4 percentage points in the median, but by 19 to 28 in copper, TiN and AuAl₂, and in an earlier test by 38 in VN."}, "notes": ["The spectrum is that of independent particles, without local fields or spin–orbit coupling. The free electrons' damping isn't calculated, but taken as 0.1 eV. The transitions between bands are smeared by 0.1 eV, and their lifetimes, which would smooth peaks and dips, are left out.", "A reflectance is a flat surface's at normal incidence, and the colour is that of its mirror reflection in daylight. They and ε are means over polarisations. The film is free-standing and has that mean ε, and the sunlight is AM1.5G. The sphere is far smaller than the wavelength, and a value for a range is a mean over photon energy.", "These are the figures of the magnetic order that is given, and can change much with that order. The plasma energy and colour can be far off if the moments are false.", "The lowest plasmon is taken as the first energy at which ε₁ rises through zero with an ε₂ under 2, or under 5 if that zero is sharp. The strongest peak of energy loss can lie far higher. Over 8 eV ε₁ often grazes zero, so the plasmon can be many eV wide, and another zero could have counted. Its energy hasn't been tested against measurement.", "The remaining notes are on the crystal's structure and ground state.", "r²SCAN can give a metal moments that are too large, or that the real one lacks, and can choose the wrong order."], "caution": "The crystal's structure or ground state is in some doubt; see the notes after the results.", "values": {"unscreened_plasma_energy_of_free_electrons_eV": 2.48, "least_unscreened_plasma_energy_over_polarisations_eV": 1.28, "polarisation_of_plasmon_and_onset": "along b", "lowest_plasmon_eV": 12.13, "interband_onset_eV": null, "reflectance_percent": {"450 nm": 54, "550 nm": 57, "633 nm": 57, "650 nm": 57}, "permittivity_at_633_nm": {"ε1": 8.3, "ε2": 30}, "interband_ε2": {"0.5 eV": 43, "0.75 eV": 43, "1 eV": 38, "1.25 eV": 39, "1.5 eV": 34, "2 eV": 30, "3 eV": 22, "5 eV": 12}, "colour_CIELAB": {"L*": 80, "a*": -1, "b*": 3, "C*": 3}, "sunlight_absorbed_by_an_opaque_piece_percent": 42, "daylight_through_a_10_nm_film_percent": 15, "width_of_hyperbolic_range_eV": 0.0, "absorption_of_a_small_sphere_in_water_um2_per_um3": {"400 to 700 nm": 10, "700 to 1350 nm": 3.4}, "mean_interband_ε2_from_800_to_2500_nm": 39}, "structure": {"cell": {"a": 5.543, "b": 2.795, "c": 11.504}, "sites": [["Cr", "4c", 0.0233, 0.25, 0.0971], ["Cr", "4c", 0.181, 0.25, 0.7269], ["Cr", "4c", 0.3674, 0.25, 0.9303], ["C", "4c", 0.0982, 0.25, 0.294], ["C", "4c", 0.2338, 0.25, 0.5461]], "relaxed_in": "r²SCAN", "starting_structure": "a measured one from the Crystallography Open Database"}, "ground_state": {"method": "r²SCAN", "program": "dft", "energy_above_hull_meV_per_atom": 0, "magnetic_order": "antiferromagnetic"}, "notes_on_the_results": {"notes": ["The free electrons' plasma energy is 2.48 eV (2.1 along a, 3.5 along b and 1.3 along c). The plasmon is given for light polarised along b, where the crystal conducts best. That polarisation's ε₁ first rises through zero at 0.73 eV, but with an ε₂ of 41 that is too damped to count as a plasmon. The lowest zero that is sharp, or has little loss, is the plasmon at 12.13 eV.", "For light polarised along b, the ε₂ of the transitions between bands is already over 1 at 0.3 eV, the lowest energy that is looked at, so no onset is given. A clear window, in which it stays under 1 just above the plasmon, is looked for only where the plasmon lies under 5 eV.", "At 633 nm, depending on the polarisation, it reflects 57% along a, 54% along b and 60% along c, a contrast of 6 points.", "The absorption of a small sphere of it in water has no strong, clear peak between 0.5 and 5 eV, but rises to 41 μm² per μm³ by 5 eV. The sphere's plasmon needs ε₁ near −3.5 and a small ε₂.", "From 4.28 eV to 5.08 eV, ε₁ is negative for one polarisation and positive for another, and that is the widest of several such stretches. But to count as hyperbolic it has to be larger in size than ε₂ in both, and no such range is 0.05 eV wide. Within that stretch it comes nearest at 4.64 eV, where ε is −0.52 + 12i along a, 1.3 + 11i along b and 0.50 + 11i along c.", "The remaining notes are on the crystal's structure and ground state.", "Learned potentials relaxed some other structures of this formula and put them higher, and DFT didn't calculate them, so one may still be lower."]}, "run_times": {"this_property": ["r²SCAN single point with independent-particle optics (20 atoms, 504 k-points, 123 empty bands, spin-polarised): 72 min on 16 vCPUs (AMD EPYC)."]}}